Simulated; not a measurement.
{"formula": "Tl2LaCeSe4", "space_group": "P2/m", "property": "effective masses", "method": {"name": "r²SCAN+rVV10 without spin–orbit coupling or phonons, as the bare bands' conductivity masses, averaged over each edge's carriers at 300 K", "program": "The DFT code and BoltzTraP2 26.3.1"}, "notes": ["A carrier's mass is the harmonic mean over directions.", "The distance to the next band is the least at one k-point, among the states within 0.1 eV of the edge.", "A density-of-states mass is that of one band with both spins which would hold as many carriers.", "Spin–orbit coupling on its heavy atoms can change the masses markedly.", "The moments are held in their order, which a real crystal may have lost at 300 K. Another order, even of nearly the same energy, can halve or double a heavy mass.", "Values are capped at 50 mₑ. A heavier mass is only rough, and the interpolation's noise can make it far too light.", "Coordinates of k are in the reciprocal axes of the conventional cell.", "The remaining notes are on the crystal's structure and ground state.", "r²SCAN leaves the 4f electron of trivalent Ce at the Fermi level, which can make an insulator a metal. A partly filled 4f shell has several states in r²SCAN, and a calculation can end in one that is up to 0.1 eV per atom above the lowest.", "The ground state leaves out spin–orbit coupling, which may narrow or close its gap.", "r²SCAN+rVV10 can choose the wrong magnetic order, or give one to a crystal that really has none."], "caution": "Some of these results are doubtful; see the notes after them.", "structure": {"cell": {"a": 7.555, "b": 4.362, "c": 8.016, "beta": 108.31}, "sites": [["Tl", "1a", 0, 0, 0], ["Tl", "1e", 0.5, 0.5, 0], ["La", "1f", 0, 0.5, 0.5], ["Ce", "1g", 0.5, 0, 0.5], ["Se", "2m", 0.2406, 0, 0.7144], ["Se", "2n", 0.2646, 0.5, 0.2866]], "relaxed_in": "r²SCAN+rVV10", "starting_structure": "a calculated one from the Alexandria database"}, "values": {"electron_mass_mₑ": 8.2, "electron_masses_by_direction_mₑ": {"along b": 5.8, "at 17° from a": 8.3, "at 17° from the normal to the ab plane": 14}, "electron_density_of_states_mass_mₑ": 6.4, "effective_density_of_conduction_states_at_300_K_per_cm3": 4e+20, "conduction_bottom_at": "zone-boundary point k = (0, 0.5, 0.5)", "distance_to_the_next_conduction_band_of_its_spin_eV": 0.0, "distance_to_the_conduction_bottom_of_the_other_spin_eV": 0.4, "hole_mass_mₑ": "over 50", "hole_masses_by_direction_mₑ": {"along b": 34, "at 4° from c": "over 50", "at 4° from the normal to the bc plane": "over 50"}, "hole_density_of_states_mass_mₑ": 16, "effective_density_of_valence_states_at_300_K_per_cm3": 1.6e+21, "valence_top_at": "zone-boundary point k = (0.5, 0.5, 0)", "distance_to_the_next_valence_band_of_its_spin_eV": 0.6, "distance_to_the_valence_top_of_the_other_spin_eV": 0.59}, "ground_state": {"method": "r²SCAN+rVV10", "program": "dft", "energy_above_hull_meV_per_atom": 0, "magnetic_order": "ferromagnetic", "kind_of_order_is_decided_in_this_method": false}, "notes_on_the_results": {"notes": ["The valence band comes within 0.02 eV of its top at the zone-boundary point k = (0, 0.5, 0.5) too.", "Holes, whose edge lies at the zone-boundary point k = (0.5, 0.5, 0): 34.3 mₑ along b, 1000 at 4° from c and 1700 at 4° from the normal to the bc plane, with a harmonic mean of 98. Their band comes within 0.02 eV of that edge at the zone-boundary point k = (0, 0.5, 0.5), where the gap counts as direct. Their density-of-states mass, that of one band with both spins which would hold as many carriers as all their valleys do, is 15.8 mₑ. At the edge's own wavevector, the next band of its spin lies 1.11 eV lower. Among the states within 0.1 eV of the edge, that vertical distance falls to about 0.60 eV. The other spin's edge lies about 0.59 eV lower.", "HSE06 puts the conduction bottom at zone-boundary point k = (0.5, 0.5, −0.5), so the electrons' masses may differ from these.", "HSE06 puts the valence top at zone-boundary point k = (0, 0, 0.5), so the holes' masses may differ from these.", "The gap of these bands, 0.91 eV, is well under HSE06's, 2.02, so their edges may be other states than the real ones, or have other shapes.", "The conduction band may be cerium's 4f, which r²SCAN misplaces.", "The remaining notes are on the crystal's structure and ground state.", "The magnetic order is undecided, since the lowest states are too close to rank with confidence.", "The magnetic order is in doubt, since the runs that ranked the orders may have filled the orbitals differently.", "Beside the open 4f shell of trivalent Ce, the gap in r²SCAN+rVV10 usually opens at the 4f levels, and one of this size was typically a third of HSE06's in our tests."], "on_the_method": {"known_error": "We have no test on magnets or on bands as narrow as its electrons' and holes', whose masses depend strongly on the functional, and whose real carriers often hop as small polarons."}}, "run_times": {"this_property": ["r²SCAN+rVV10 single point with band energies, 5 runs (8 atoms, 144 k-points, spin-polarised): from 32 s (bands at 63 k-points) to 2.1 min (bands at 320 k-points) on 16 vCPUs, summing to 7.0 min.", "BoltzTraP2, band interpolation and Boltzmann transport (8 atoms, 8 bands, 364 irreducible k-points): 4 s on 4 vCPUs (AMD EPYC).", "Together these used 1.9 vCPU-hours."]}}